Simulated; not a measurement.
{"formula": "Ca3Pd4Bi2As2", "space_group": "P-3m1", "property": "Bader charges", "method": {"name": "r²SCAN, with Bader's analysis of the density", "program": "our DFT code", "known_error": "In our tests on over 100 crystals, our DFT code's and VASP's mean charges of an element differed by 0.01 e in the median, and by about 0.3 e at most, in perchlorates, where our DFT code's match a calculation with all the electrons."}, "notes": ["Sites are numbered by element in the order of the structure's list, and are given only where an element's atoms differ by 0.05 e or more.", "A Bader charge is not an oxidation state: in a salt it's usually smaller, and in an alloy it also counts how the atoms share the space.", "Our own script averages the atoms' charges, and gives any maximum of the density on a bond between two like atoms of a non-metal or metalloid to those atoms.", "Electrons between the atoms, as in an electride, count as an atom's unless the density has a maximum there.", "The values leave out spin–orbit coupling."], "values": {"mean_charges_e": {"Ca": 1.4, "Pd": -0.69, "Bi": 0.16, "As": -0.88}, "charges_of_unlike_sites_e": {"Ca1": 1.45, "Ca2": 1.37, "Pd1": -0.65, "Pd2": -0.72}, "mean_basin_volumes_Å3": {"Ca": 13.4, "Pd": 23.5, "Bi": 28.2, "As": 25.3}}, "structure": {"cell": {"a": 4.572, "c": 13.316}, "sites": [["Ca", "1a", 0, 0, 0], ["Ca", "2c", 0, 0, 0.2583], ["Pd", "2d", "1/3", "2/3", 0.1342], ["Pd", "2d", "1/3", "2/3", 0.6373], ["Bi", "2d", "1/3", "2/3", 0.4223], ["As", "2d", "1/3", "2/3", 0.8467]], "relaxed_in": "r²SCAN", "starting_structure": "a calculated one from the Alexandria database"}, "ground_state": {"method": "r²SCAN", "program": "our DFT code", "energy_above_hull_meV_per_atom": 76, "magnetic_order": "none"}, "notes_on_the_results": {"notes": ["The remaining notes are on the crystal's structure and ground state.", "Spin–orbit coupling takes the ground state's density of states at the Fermi level from 0.26 to 0.34 per eV per atom."]}, "run_times": {"this_property": ["Our DFT code, r²SCAN single point with Bader charges (11 atoms, 484 k-points): 48 s on 4 vCPUs (Intel Xeon)."]}}